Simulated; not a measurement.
{"material": "amorphous Ti₀.₈Y₀.₂O₁.₉ on monolayer MoS₂", "family": "amorphous insulators on monolayer channels", "design": {"channel": "MoS2", "host": "Ti", "guest": "Y", "share": 0.2, "nitrogen": 0}, "what": "one periodic stack of amorphous Ti₀.₈Y₀.₂O₁.₉ and monolayer MoS₂, with two interfaces", "formula": "Mo12Ti32Y8H8O80S24", "method": "A stack is periodic, with one perfect trigonal prismatic sheet of 12 formula units between the two faces of a film of the insulator. The film was melted and quenched alone by the learned potential PET-MAD, with every mass set to 25 u, and four hydrogens on each face, which extra anions balance (two H₂O in an oxide). Restraints kept it within 21 Å, the anions apart, and each hydrogen on an anion near its face. That potential, with D3's dispersion, laid the sheet on the film and set the stack's height. Then r²SCAN+rVV10 relaxed its atoms for up to about eight steps at Γ, and r²SCAN at one other k-point lined up the sheet and the film's middle by the potentials at their atoms. The insulator's edges are medians over 6 cells of the glass alone, which PET-MAD quenched and r²SCAN relaxed. They are from PBE0 with 1/ε∞ of exact exchange, in one snapshot of PET-MAD's zero-point and 300 K vibrations. The sheet is cut from the 2H crystal, as r²SCAN+rVV10 relaxes that. Its edges are the free sheet's in HSE06, each moved as spin–orbit coupling moves r²SCAN's. The code is our DFT code, but for the crystal, the spin–orbit shifts and the glass's ε∞, which are VASP's.", "check_against_measurements": {"summary": "This method failed its check, against 20 barriers for holes by photoemission on MoS₂ and WS₂ of one or more layers. A change of insulator was 1.31 eV off (root mean square), where 0.5 was allowed and predicting no change gives 1.28. The values were 1.0 eV off, and the worst, one each of TiO₂ and ZnO, 2.5 eV. Three changes of channel on silica were 0.95 eV off, against 0.57. Six conduction edges by internal photoemission were from 0.4 eV too low to 1.4 eV too high. These figures are from before hydrogen was tethered to the anions in the melt. The channel's gap, which the barrier for electrons subtracts, is unchecked, as are the density, the permittivity and the bonds.", "properties": {}}, "caveats": ["The barriers rest on the dipoles of the film's faces, which the potential and the assumed amount of hydrogen set, and the standard errors leave that out. The potential feels no long-range field, and nothing keeps a film unpolarised. So a stack's barriers are for the film's middle, between faces whose own can differ by 2 eV. An insulator that is grown on a sheet may meet it quite differently, and its screening of the sheet's gap isn't included.", "A stack has a gap if r²SCAN gives it over 0.3 eV at its one k-point. The others are averaged in, and the mean is unsound if they are the majority.", "By our own rule, a cell is partly crystallised if its cations' strongest Bragg peak is over half a perfect crystal's. Glassy ones have 0.15 to 0.4 of it, and some lie between.", "The hybrid's gaps of these glasses can miss those of real films by about 2 eV either way. Silica's is 9.9 eV against a measured 8.9 (Afanas'ev and Stesmans, 2000).", "The quick quench leaves defects in some films, such as molecules of water, or silicon with under four anions."], "against_photoemission": "This very pair wasn't compared. In the check's TiO₂ on monolayer MoS₂, the barrier for holes is within 0.1 eV of one group's measured value. In the check's TiO₂ on multilayer MoS₂, the barrier for holes is 2.49 eV above one group's measured value. Those two groups' measurements conflict by about 2.5 eV, once the calculated change with thickness is allowed for. This design may miss by another amount.", "this_stack": {"electron_barrier_ev": 0.793, "hole_barrier_ev": 2.04, "r2scan_gap_at_one_k_point_ev": 1.863}, "mean_of_all_stacks": {"electron_barrier_ev": 1.047, "hole_barrier_ev": 1.788, "percent_with_a_gap": 100.0}, "partly_crystallised": false, "strongest_bragg_peak_of_the_cations": 0.312, "closest_pair_across_without_hydrogen": {"atoms": "S–O", "angstrom": 2.82}, "hydrogens_on_no_anion": 0, "oxygens_with_two_or_more_hydrogens": 0, "quench_ps": 14.7, "structure_from_learned_potential": {"lattice_angstrom": [[11.0, 0.0, 0.0], [-5.5, 9.526, 0.0], [0.0, 0.0, 23.521]], "sites_fractional": [["Mo", 0.1489, 0.6334, 0.0601], ["S", 0.816, 0.3008, 0.9931], ["S", 0.8189, 0.3022, 0.1247], ["Mo", 0.3144, 0.9663, 0.0589], ["S", 0.9834, 0.6339, 0.9935], ["S", 0.9823, 0.6341, 0.1259], ["Mo", 0.1485, 0.1341, 0.0591], ["S", 0.8166, 0.801, 0.9952], ["S", 0.8167, 0.8016, 0.1263], ["Mo", 0.3146, 0.4671, 0.0609], ["S", 0.9818, 0.1337, 0.9929], ["S", 0.9836, 0.136, 0.1253], ["Mo", 0.4822, 0.8011, 0.061], ["S", 0.1509, 0.4687, 0.9938], ["S", 0.1477, 0.4671, 0.1264], ["Mo", 0.4806, 0.3004, 0.0594], ["S", 0.148, 0.9667, 0.9928], ["S", 0.1472, 0.9657, 0.1242], ["Mo", 0.6487, 0.6343, 0.0606], ["S", 0.3156, 0.3027, 0.9936], ["S", 0.3144, 0.2998, 0.1261], ["Mo", 0.8164, 0.9687, 0.0602], ["S", 0.4808, 0.6334, 0.9956], ["S", 0.4826, 0.6342, 0.1274], ["Mo", 0.6494, 0.1351, 0.0598], ["S", 0.3164, 0.7995, 0.9939], ["S", 0.3144, 0.8014, 0.1263], ["Mo", 0.8166, 0.4676, 0.0593], ["S", 0.4824, 0.1346, 0.9933], ["S", 0.4799, 0.1334, 0.125], ["Mo", 0.9825, 0.7995, 0.0595], ["S", 0.6485, 0.4685, 0.9938], ["S", 0.6481, 0.466, 0.1251], ["Mo", 0.984, 0.3016, 0.0589], ["S", 0.6485, 0.968, 0.9947], ["S", 0.65, 0.97, 0.1266], ["O", 0.7543, 0.0114, 0.6291], ["O", 0.3427, 0.7627, 0.6111], ["O", 0.1383, 0.7952, 0.6507], ["O", 0.3035, 0.4954, 0.5803], ["O", 0.6686, 0.2692, 0.2289], ["Ti", 0.1555, 0.2468, 0.5879], ["Y", 0.9055, 0.2773, 0.4731], ["Ti", 0.6925, 0.7941, 0.4945], ["O", 0.955, 0.0204, 0.352], ["Y", 0.8145, 0.4416, 0.7503], ["O", 0.2617, 0.6455, 0.3856], ["Ti", 0.9147, 0.4767, 0.5893], ["O", 0.0635, 0.2606, 0.4108], ["O", 0.4641, 0.1652, 0.3208], ["O", 0.3463, 0.8447, 0.7172], ["Ti", 0.91, 0.0347, 0.6617], ["O", 0.0765, 0.4213, 0.3073], ["O", 0.3686, 0.2505, 0.7678], ["Ti", 0.326, 0.386, 0.7903], ["O", 0.3464, 0.0753, 0.6901], ["O", 0.3043, 0.9857, 0.8378], ["O", 0.5905, 0.9459, 0.8072], ["O", 0.4583, 0.1058, 0.5025], ["Ti", 0.6525, 0.2031, 0.6595], ["O", 0.1969, 0.2515, 0.3098], ["O", 0.7441, 0.5899, 0.6977], ["O", 0.7739, 0.3144, 0.5449], ["O", 0.0953, 0.826, 0.5041], ["Y", 0.0184, 0.8456, 0.5884], ["O", 0.3461, 0.6274, 0.2698], ["O", 0.952, 0.4578, 0.417], ["O", 0.0007, 0.5952, 0.3107], ["O", 0.862, 0.6046, 0.5978], ["O", 0.7168, 0.7829, 0.7812], ["Ti", 0.5827, 0.2639, 0.5411], ["Ti", 0.4037, 0.5282, 0.6535], ["O", 0.7802, 0.7673, 0.5555], ["O", 0.0277, 0.2555, 0.647], ["O", 0.8887, 0.1271, 0.8418], ["Ti", 0.4234, 0.2718, 0.691], ["Ti", 0.0597, 0.3854, 0.7038], ["Ti", 0.0494, 0.1539, 0.8072], ["O", 0.3421, 0.2759, 0.4139], ["Ti", 0.6445, 0.5962, 0.762], ["O", 0.8293, 0.3584, 0.6563], ["O", 0.9916, 0.7697, 0.3877], ["O", 0.0619, 0.2555, 0.525], ["O", 0.2724, 0.5481, 0.6949], ["O", 0.7402, 0.6954, 0.3411], ["Y", 0.7252, 0.9768, 0.3686], ["O", 0.442, 0.549, 0.3672], ["O", 0.7376, 0.5554, 0.2533], ["O", 0.6437, 0.7918, 0.8955], ["O", 0.3089, 0.7162, 0.4963], ["O", 0.0552, 0.5645, 0.7343], ["O", 0.5539, 0.6132, 0.4839], ["O", 0.307, 0.3145, 0.6467], ["Y", 0.4543, 0.0456, 0.7729], ["O", 0.3033, 0.4606, 0.4734], ["Ti", 0.25, 0.0035, 0.4937], ["Ti", 0.2168, 0.6333, 0.3082], ["O", 0.1309, 0.0604, 0.4627], ["O", 0.9115, 0.3022, 0.7532], ["O", 0.9738, 0.8453, 0.2685], ["O", 0.8641, 0.8461, 0.657], ["Y", 0.1104, 0.6798, 0.442], ["Ti", 0.5692, 0.8778, 0.613], ["O", 0.0883, 0.5309, 0.6271], ["O", 0.29, 0.9231, 0.4295], ["Ti", 0.4067, 0.6196, 0.4239], ["O", 0.2323, 0.0891, 0.2323], ["Y", 0.5026, 0.946, 0.4645], ["Ti", 0.4495, 0.4547, 0.5283], ["Ti", 0.0039, 0.9348, 0.4063], ["O", 0.5671, 0.7222, 0.6517], ["Ti", 0.3249, 0.9433, 0.6369], ["Ti", 0.2017, 0.6843, 0.6895], ["O", 0.8409, 0.889, 0.4462], ["O", 0.0576, 0.0622, 0.6067], ["O", 0.7354, 0.4066, 0.3437], ["O", 0.9051, 0.0659, 0.7392], ["Ti", 0.3558, 0.9735, 0.349], ["Ti", 0.6101, 0.3366, 0.2877], ["O", 0.4778, 0.4736, 0.7149], ["O", 0.5984, 0.287, 0.7171], ["O", 0.7275, 0.0858, 0.4531], ["O", 0.5145, 0.9773, 0.3699], ["Ti", 0.7215, 0.6664, 0.6293], ["O", 0.6579, 0.8646, 0.2832], ["Y", 0.5497, 0.6237, 0.2873], ["O", 0.4669, 0.5803, 0.8087], ["O", 0.4767, 0.389, 0.2895], ["Ti", 0.3391, 0.2401, 0.3401], ["O", 0.6541, 0.0918, 0.716], ["Ti", 0.2314, 0.6115, 0.5595], ["O", 0.5368, 0.265, 0.6156], ["Ti", 0.0217, 0.2373, 0.321], ["O", 0.0449, 0.5325, 0.5251], ["O", 0.2704, 0.8292, 0.3021], ["O", 0.5474, 0.5218, 0.5981], ["O", 0.6874, 0.2244, 0.8136], ["O", 0.7113, 0.52, 0.8068], ["O", 0.8434, 0.2131, 0.3417], ["O", 0.2593, 0.9948, 0.5763], ["O", 0.5927, 0.8651, 0.5389], ["Ti", 0.9077, 0.4155, 0.3439], ["Ti", 0.8831, 0.6895, 0.3133], ["Ti", 0.5838, 0.779, 0.824], ["O", 0.0783, 0.0125, 0.8169], ["O", 0.5683, 0.802, 0.427], ["O", 0.976, 0.1208, 0.2569], ["Ti", 0.0783, 0.035, 0.2792], ["O", 0.2981, 0.2618, 0.5341], ["Ti", 0.1953, 0.2687, 0.458], ["O", 0.1555, 0.3164, 0.7499], ["O", 0.5747, 0.3989, 0.5056], ["O", 0.2137, 0.2937, 0.8476], ["O", 0.1994, 0.035, 0.347], ["Ti", 0.7741, 0.1107, 0.7817], ["O", 0.5247, 0.0246, 0.6166], ["H", 0.6736, 0.1845, 0.2309], ["H", 0.2648, 0.0224, 0.2297], ["H", 0.7766, 0.5566, 0.2165], ["H", 0.7424, 0.909, 0.2604], ["H", 0.6973, 0.2342, 0.8543], ["H", 0.1643, 0.0053, 0.8246], ["H", 0.7232, 0.7823, 0.9061], ["H", 0.28, 0.9436, 0.8748]]}, "structure_after_r2scan": {"lattice_angstrom": [[11.0, 0.0, 0.0], [-5.5, 9.526, 0.0], [0.0, 0.0, 23.521]], "sites_fractional": [["Mo", 0.1805, 0.6058, 0.0583], ["S", 0.8466, 0.2722, 0.9921], ["S", 0.8489, 0.2742, 0.125], ["Mo", 0.3475, 0.9388, 0.0573], ["S", 0.014, 0.605, 0.9914], ["S", 0.0137, 0.6066, 0.1246], ["Mo", 0.1808, 0.1062, 0.0575], ["S", 0.847, 0.7736, 0.9916], ["S", 0.8476, 0.7728, 0.1242], ["Mo", 0.3468, 0.439, 0.0588], ["S", 0.0138, 0.1065, 0.9913], ["S", 0.0154, 0.1061, 0.1244], ["Mo", 0.5142, 0.7734, 0.059], ["S", 0.1808, 0.4391, 0.992], ["S", 0.1801, 0.4392, 0.1251], ["Mo", 0.5129, 0.2726, 0.058], ["S", 0.1807, 0.9391, 0.9909], ["S", 0.1801, 0.9377, 0.1229], ["Mo", 0.6801, 0.6065, 0.0577], ["S", 0.3473, 0.2737, 0.9914], ["S", 0.3465, 0.2719, 0.1246], ["Mo", 0.8476, 0.9406, 0.0583], ["S", 0.512, 0.6057, 0.9926], ["S", 0.5146, 0.6061, 0.1255], ["Mo", 0.6805, 0.1073, 0.0595], ["S", 0.3482, 0.7717, 0.9916], ["S", 0.3466, 0.7732, 0.1247], ["Mo", 0.8474, 0.4396, 0.0582], ["S", 0.5152, 0.1069, 0.9917], ["S", 0.5109, 0.1049, 0.1245], ["Mo", 0.0135, 0.7719, 0.0573], ["S", 0.6803, 0.4393, 0.9915], ["S", 0.6801, 0.4402, 0.1236], ["Mo", 0.0142, 0.2726, 0.0583], ["S", 0.6803, 0.9427, 0.9935], ["S", 0.6816, 0.9404, 0.1256], ["O", 0.7459, 0.023, 0.6298], ["O", 0.3337, 0.774, 0.6118], ["O", 0.1298, 0.8065, 0.6516], ["O", 0.2959, 0.5061, 0.5807], ["O", 0.6684, 0.2787, 0.2311], ["Ti", 0.1454, 0.2561, 0.5894], ["Y", 0.894, 0.2826, 0.4736], ["Ti", 0.6856, 0.8067, 0.4935], ["O", 0.9422, 0.0289, 0.3511], ["Y", 0.8094, 0.4502, 0.7514], ["O", 0.25, 0.6491, 0.3868], ["Ti", 0.9072, 0.4853, 0.5899], ["O", 0.052, 0.2663, 0.4118], ["O", 0.4466, 0.1675, 0.3193], ["O", 0.3392, 0.858, 0.7176], ["Ti", 0.8999, 0.0417, 0.6628], ["O", 0.0611, 0.4277, 0.3085], ["O", 0.3695, 0.2621, 0.7695], ["Ti", 0.3232, 0.3926, 0.793], ["O", 0.3378, 0.0872, 0.6914], ["O", 0.2992, 0.9973, 0.8389], ["O", 0.5889, 0.9545, 0.8096], ["O", 0.4487, 0.1125, 0.5037], ["Ti", 0.6477, 0.2115, 0.6603], ["O", 0.1807, 0.2551, 0.3085], ["O", 0.7361, 0.5968, 0.6964], ["O", 0.764, 0.322, 0.5462], ["O", 0.0898, 0.8304, 0.506], ["Y", 0.01, 0.856, 0.5886], ["O", 0.3347, 0.6308, 0.2715], ["O", 0.9376, 0.4628, 0.4178], ["O", 0.9833, 0.5993, 0.3128], ["O", 0.8545, 0.6142, 0.5977], ["O", 0.7075, 0.7922, 0.7778], ["Ti", 0.5728, 0.2715, 0.5418], ["Ti", 0.3966, 0.539, 0.6538], ["O", 0.7735, 0.7784, 0.5555], ["O", 0.023, 0.2687, 0.6487], ["O", 0.8849, 0.1365, 0.8433], ["Ti", 0.4196, 0.2834, 0.6901], ["Ti", 0.0553, 0.3961, 0.7066], ["Ti", 0.0458, 0.1653, 0.8079], ["O", 0.3271, 0.2797, 0.4132], ["Ti", 0.6382, 0.6048, 0.7602], ["O", 0.8245, 0.3685, 0.6572], ["O", 0.9814, 0.7775, 0.3882], ["O", 0.0517, 0.2626, 0.5258], ["O", 0.2647, 0.5585, 0.695], ["O", 0.7279, 0.7004, 0.3434], ["Y", 0.7131, 0.9812, 0.3681], ["O", 0.4334, 0.556, 0.3683], ["O", 0.721, 0.559, 0.2547], ["O", 0.662, 0.7954, 0.8929], ["O", 0.301, 0.7243, 0.4965], ["O", 0.0487, 0.5728, 0.7339], ["O", 0.5454, 0.6245, 0.4856], ["O", 0.3005, 0.3245, 0.647], ["Y", 0.4486, 0.0603, 0.7739], ["O", 0.2955, 0.4667, 0.4737], ["Ti", 0.2401, 0.009, 0.4942], ["Ti", 0.2048, 0.6363, 0.3092], ["O", 0.1198, 0.0653, 0.4645], ["O", 0.9082, 0.3132, 0.756], ["O", 0.9577, 0.8507, 0.2689], ["O", 0.8538, 0.8547, 0.6578], ["Y", 0.0981, 0.6848, 0.4418], ["Ti", 0.5603, 0.8873, 0.6134], ["O", 0.0816, 0.5454, 0.6268], ["O", 0.279, 0.9307, 0.4292], ["Ti", 0.3977, 0.6264, 0.4248], ["O", 0.2139, 0.09, 0.2319], ["Y", 0.4922, 0.9532, 0.4645], ["Ti", 0.4395, 0.4637, 0.5285], ["Ti", 0.0001, 0.9465, 0.4041], ["O", 0.5565, 0.73, 0.6514], ["Ti", 0.3158, 0.9546, 0.6381], ["Ti", 0.1961, 0.6961, 0.6897], ["O", 0.8341, 0.8961, 0.4455], ["O", 0.0463, 0.0708, 0.6077], ["O", 0.7152, 0.4056, 0.3456], ["O", 0.8963, 0.0766, 0.7401], ["Ti", 0.3431, 0.9778, 0.3488], ["Ti", 0.5964, 0.3395, 0.2877], ["O", 0.4687, 0.4823, 0.7153], ["O", 0.5933, 0.2969, 0.7173], ["O", 0.7178, 0.0892, 0.454], ["O", 0.5021, 0.9835, 0.3702], ["Ti", 0.7143, 0.674, 0.6275], ["O", 0.6453, 0.8684, 0.2833], ["Y", 0.5402, 0.629, 0.2879], ["O", 0.4625, 0.5885, 0.8101], ["O", 0.4624, 0.393, 0.2901], ["Ti", 0.3235, 0.2444, 0.3393], ["O", 0.6494, 0.104, 0.7178], ["Ti", 0.2218, 0.621, 0.5598], ["O", 0.529, 0.2749, 0.6166], ["Ti", 0.0062, 0.2424, 0.3209], ["O", 0.036, 0.5388, 0.525], ["O", 0.2541, 0.8304, 0.3034], ["O", 0.5394, 0.53, 0.5991], ["O", 0.6797, 0.2334, 0.8147], ["O", 0.7038, 0.5296, 0.806], ["O", 0.8291, 0.2183, 0.3431], ["O", 0.2501, 0.0057, 0.5773], ["O", 0.5831, 0.8745, 0.5396], ["Ti", 0.8906, 0.4198, 0.3449], ["Ti", 0.8707, 0.6962, 0.3141], ["Ti", 0.582, 0.7857, 0.8256], ["O", 0.0742, 0.0217, 0.8133], ["O", 0.5595, 0.8103, 0.4272], ["O", 0.9569, 0.1275, 0.2567], ["Ti", 0.0603, 0.0413, 0.2779], ["O", 0.288, 0.2714, 0.5353], ["Ti", 0.1837, 0.2742, 0.459], ["O", 0.1534, 0.3255, 0.7516], ["O", 0.5626, 0.4053, 0.5058], ["O", 0.2076, 0.298, 0.8497], ["O", 0.182, 0.0392, 0.3477], ["Ti", 0.7671, 0.1173, 0.7847], ["O", 0.5164, 0.0347, 0.6182], ["H", 0.6974, 0.2101, 0.2363], ["H", 0.2381, 0.0177, 0.2259], ["H", 0.7571, 0.5566, 0.2175], ["H", 0.7229, 0.921, 0.2575], ["H", 0.6869, 0.2456, 0.8554], ["H", 0.1608, 0.0165, 0.8227], ["H", 0.7457, 0.7896, 0.8995], ["H", 0.276, 0.9631, 0.8771]]}, "definitions": "The barrier for holes is the channel's valence edge less the insulator's, and that for electrons is the insulator's conduction edge less the channel's. By our own rule, the glass's valence edge passes over one filled level for every 20 anions, which in oxides usually puts it 0.2 to 0.7 eV under the highest, and with nitrogen can put it further. Its conduction edge passes over up to as many empty levels that are spread over fewer than ten atoms.", "run_times": ["r²SCAN and HSE06 on the channel in our DFT code, 2 runs (3 to 12 atoms): 8 to 30 s each on 16 vCPUs (AMD EPYC, Intel Xeon).", "melt, quench and vibrations of the glass with PET-MAD, 6 runs (116 atoms): 1,840 to 1,941 s each on 4 vCPUs (AMD EPYC).", "r²SCAN relaxation of the glass in our DFT code, 6 runs (116 atoms): 172 to 366 s each on 16 vCPUs (AMD EPYC).", "levels of the glass in our DFT code, once with HSE06 and twice with dielectric-dependent PBE0, 6 runs (116 atoms): 298 to 775 s each on 16 vCPUs (AMD EPYC, Intel Xeon).", "melt and quench of the film with PET-MAD, 16 runs (128 atoms): 1,854 to 2,181 s each on 4 vCPUs (AMD EPYC).", "relaxation of the sheet on the film with PET-MAD and D3, 16 runs (164 atoms): 467 to 1,077 s each on 4 vCPUs (AMD EPYC).", "r²SCAN+rVV10 relaxation of the stack in our DFT code, 16 runs (164 atoms): 61 to 167 s each on 16 vCPUs (AMD EPYC, Intel Xeon)."]}